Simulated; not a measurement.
{"formula": "C10H14Cl2N4O7P2", "space_group": "C2/c", "property": "point defect", "of": {"defect": "N vacancy", "site": ["N", "8f", 0.1213, 0.0909, 0.4892]}, "method": {"name": "r²SCAN+rVV10 supercell at one k-point, searched from several starting structures in PBEsol, corrected for its size, and set against HSE06's band edges", "program": "VASP 6.6.1, with our DFT code for the band edges and the permittivity, and pydefect 0.10.1 for the correction", "known_error": "Seven anion vacancies' levels were 0.6 eV from measured ones on average; formation energies were 0.5 eV off for Schottky and Frenkel pairs, nearly all in halides, and a like calculation of neutral oxygen vacancies was 0.8 eV off."}, "notes": ["Charges from +3 to −1 were calculated, in a supercell of 78 atoms whose images lie 10.1 Å apart. There, at one mean-value k-point, away from Γ, VASP relaxed 17 defect structures with PBEsol, and then, with r²SCAN+rVV10, the best at each charge that the defect held. A relaxation stops, often at its first step in the second functional, once it is predicted to gain under 4 meV more in the first or 8 meV in the second, and that gain is counted. One that runs out of steps may have up to 50 meV left. The size correction (after Kumagai and Oba) uses a static permittivity of 3.9 to 4.7 by axis. Of two sites it is on the one that is lowest at a charge of +1, by 0.77 eV in PBEsol. Its other charges were started only there, and on another site its levels may differ.", "Only the nearest neighbours are listed, so longer bonds may be left out.", "The remaining notes are on the crystal's structure and ground state.", "In a crystal of molecules, the gap in r²SCAN+rVV10 was typically 35 to 45% narrower than by G₀W₀ in our tests."], "caution": "Some of these results are doubtful; see the notes after them.", "values": {"stable_charges": null, "transition_levels": null, "formation_energy_with_fermi_level_at_valence_band_top_eV": null, "formation_energy_with_fermi_level_in_mid_gap_eV": null}, "structure": {"cell": {"a": 16.771, "b": 11.08, "c": 11.107, "beta": 129.59}, "sites": [["C", "8f", 0.1222, 0.1736, 0.4041], ["C", "8f", 0.123, 0.2126, 0.1937], ["C", "8f", 0.1276, 0.2993, 0.4312], ["C", "8f", 0.1315, 0.334, 0.2214], ["C", "8f", 0.1325, 0.3783, 0.3411], ["H", "8f", 0.1041, 0.0445, 0.2515], ["H", "8f", 0.1249, 0.0013, 0.4709], ["H", "8f", 0.119, 0.1731, 0.1008], ["H", "8f", 0.1096, 0.1125, 0.5664], ["H", "8f", 0.129, 0.3298, 0.5253], ["H", "8f", 0.1374, 0.475, 0.3605], ["H", "8f", 0.2277, 0.3175, 0.8852], ["P", "8f", 0.1023, 0.1914, 0.7986], ["O", "4e", 0, 0.7415, 0.25], ["O", "8f", 0.0682, 0.0935, 0.6807], ["O", "8f", 0.1573, 0.2962, 0.7824], ["O", "8f", 0.1662, 0.148, 0.9651], ["N", "8f", 0.1213, 0.0909, 0.4892], ["N", "8f", 0.1182, 0.1363, 0.2837], ["Cl", "8f", 0.1421, 0.4304, 0.1105]], "relaxed_in": "r²SCAN+rVV10", "starting_structure": "a measured one from the Crystallography Open Database"}, "ground_state": {"method": "r²SCAN+rVV10", "program": "our DFT code", "energy_above_hull_meV_per_atom": 172, "magnetic_order": "none"}, "notes_on_the_results": {"notes": ["The band edges are HSE06's, by our DFT code, 3.6 eV apart. Aligned by the mean electrostatic potential, HSE06's valence-band top lies 0.40 eV below r²SCAN+rVV10's, and its conduction-band bottom 0.43 eV above r²SCAN+rVV10's, whose gap is 2.78 eV with the supercell's settings. Unless it is said below, a deep level stays put while those edges move, so its depth changes by that edge's shift.", "The defect's levels aren't settled, since at a charge of +3 the whole cell rearranged. Started from the same rearrangement, the perfect supercell gains nothing that matters in PBEsol, so the rearrangement is the defect's own, and reaches too far for this cell.", "The study goes on without counting those runs of the defect, so none of the numbers below is settled. That leaves no calculated state at a charge of +3, though one there may be stable. It may lie far lower, so any formation energy below may be far too high, and any charge beyond those that were calculated is a guess. As the Fermi level rises through the gap, the defect's charge goes from +1 to 0. (+1/0) lies 2.05 eV above the valence-band top and 1.56 eV below the conduction-band bottom: its electron traps itself on and around one C (one with 2 C and 1 H neighbours). That comes from the closed shell's own orbital, counted from the band edge, which avoids the self-interaction that spreads such a carrier. This level moves with that edge, so HSE06's shift is no part of its depth. In our tests an electron that spreads this far over its neighbours came out up to 1 eV deeper than in HSE06, where that charge often wasn't stable.", "At a charge of +1, one H atom nearby moves 2.3 Å away from the site, and then has 1 O at 0.99 Å, and 4 atoms have between them formed 1 H–O bond of 0.99 Å and 1 C–H bond of 1.08 Å. At a charge of 0 the defect has the trapped electron. 29% of its orbital is on one C, with 28% on one N and 29% in all on two more C nearby. The first C's bond to H, of 1.09 Å, hardly changes, and its 2 bonds to C, of 1.39 Å, lengthen by 0.02 Å.", "Formation energy, not settled: 1.58 eV with the Fermi level in mid-gap (−0.22 eV at the valence-band top and 1.83 eV at the conduction-band bottom), with a chemical potential, counted from the element at 0 K, of 0.00 eV for N, in equilibrium with solid NH₄Cl from the Materials Project, solid HPO₃ from our own calculations and solid (NH₄)₄P₄O₁₂ from the Materials Project. By these energies the crystal can't form from Cl₂, H₂, N₂ and O₂ at 1000 K and 1 bar (−1.20 eV for Cl, −0.71 eV for H, −1.03 eV for N and −1.10 eV for O), so, of the growths that its competing phases allow, the one that needs the least of those gases is taken, whether or not it is the best. Where the energy is below zero, the defect would form until it had moved the Fermi level. These energies put the crystal 171 meV per atom above its competing phases of other formulas, so it is taken as level with them, which narrows the chemical potentials' range or fixes them.", "At a charge of 0 the defect can capture a hole from the valence-band top, which frees 2.05 eV. Its luminescence isn't settled, since its levels aren't, so these numbers are only for information. The atoms then move, by 2.5 amu^½ Å in mass-weighted distance, and give 0.56 eV to phonons, so the emission peaks at 1.49 eV. Of that relaxation, 0.27 eV is the correction for the cell's size, mostly for the ions' polarisation beyond it. The motion and its forces are only those within the cell. By the forces that set off that motion, the phonons' mean energy is 159 meV, and so the Huang–Rhys factor is 3.5. That makes the band 0.71 eV wide at half its height in the cold, and 0.71 eV at 300 K. The two states' parabolas cross 0.98 eV up, which is the classical barrier to capture without light. Any error in HSE06's gap passes into these energies.", "At a charge of +3 and −1 at least one starting structure didn't settle, or rearranged the whole cell, and is left out."]}, "run_times": {"this_property": ["Our DFT code, r²SCAN single point, 2 runs (78 atoms): 9 s (16 k-points) and 25 s (60 k-points) on 16 vCPUs (Intel Xeon).", "Our DFT code, r²SCAN single point with band energies, 3 runs (78 atoms): from 20 s (3×3×3 k-mesh, bands at 4 k-points) to 31 s (16 k-points, bands at 25 k-points) on 16 vCPUs (Intel Xeon), summing to 77 s.", "Our DFT code, HSE06 single point with band energies (78 atoms, 16 k-points, bands at 1 k-point): 4.8 min on 32 vCPUs (Intel Xeon).", "Our DFT code, r²SCAN DFPT Γ-point phonons, permittivity and Born charges with their ground state (78 atoms, 24 k-points, further k-points of its own for the field's response): 9.4 min on 16 vCPUs (Intel Xeon).", "pydefect, finite-size charge corrections, 28 runs: 2 to 4 s each on 4 vCPUs, summing to 73 s.", "Its runs, timed or not, include those on the perfect crystal, and any on an element, but not those behind its hull of competing phases."]}}